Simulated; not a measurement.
{"formula": "Ca3NbO6", "space_group": "P2_1/c", "property": "plasma frequency and Fermi velocity", "method": {"name": "r²SCAN", "program": "The DFT code and BoltzTraP2 26.3.1", "known_error": "In our tests on 28 metals, its plasma frequencies missed the measured ones by 13% in the median and were mostly too high, most of all in the magnets Fe and FeSn, at 1.7 and 2.6 times the measured."}, "notes": ["BoltzTraP2 interpolated the bands from 4440 irreducible k-points. The sums over the Fermi surface are at 300 K, without spin–orbit coupling. The plasma frequency is Drude's, unscreened. All electrons are taken to have one mean free path λ, which isn't calculated. Correlations that make electrons heavier are left out.", "These are the figures of the magnetic order that is given, and can change much with that order.", "The remaining notes are on the crystal's structure and ground state.", "Without a U, r²SCAN can turn an insulating oxide or halide with moments into a metal.", "r²SCAN can give a metal moments that are too large, or that the real one lacks, and can choose the wrong order."], "caution": "Some of these results are doubtful; see the notes after them.", "values": {"plasma_frequency_eV": 0.63, "rms_fermi_velocity_1e5_m_per_s": 0.98, "resistivity_times_mean_free_path_1e-16_ohm_m2": 133, "lowest_plasma_frequency_eV": 0.5, "highest_plasma_frequency_eV": 0.82, "resistivity_times_mean_free_path_along_best_axis_1e-16_ohm_m2": 85.0, "resistivity_times_mean_free_path_along_worst_axis_1e-16_ohm_m2": 188, "spin_polarisation_of_current_percent": -100}, "structure": {"cell": {"a": 5.61, "b": 5.891, "c": 9.712, "beta": 124.28}, "sites": [["Ca", "2a", 0, 0, 0], ["Ca", "4e", 0.2161, 0.0605, 0.7385], ["Nb", "2d", 0.5, 0, 0.5], ["O", "4e", 0.1607, 0.1816, 0.4445], ["O", "4e", 0.2451, 0.7241, 0.4197], ["O", "4e", 0.4016, 0.0616, 0.2724]], "relaxed_in": "r²SCAN", "starting_structure": "a calculated one from the Materials Project"}, "ground_state": {"method": "r²SCAN", "program": "dft", "energy_above_hull_meV_per_atom": 104, "magnetic_order": "ferromagnetic", "kind_of_order_is_decided_in_this_method": false}, "notes_on_the_results": {"notes": ["The plasma frequency is 0.82 eV at 17° from the normal to the ab plane and 0.50 across that direction, with a root mean square of 0.63.", "The resistivity times λ is 85.0 × 10⁻¹⁶ Ω m² at 20° from the normal to the ab plane, 184 along b and 188 at 20° from a, with a harmonic mean of 133.", "The mean plasma frequency is 0.00 eV for the majority spin and 0.63 eV for the minority spin, which add in squares. In these sums the two spins have 0.00 and 0.21 states per eV and atom. With one relaxation time, the current's spin polarisation is 100%, in favour of the minority spin.", "In this method it has few carriers, whose number rests on a slight overlap of the bands, so these figures are only rough.", "The remaining notes are on the crystal's structure and ground state.", "The magnetic order is undecided, since the lowest states are too close to rank with confidence."]}, "run_times": {"this_property": ["r²SCAN single point with band energies, 19 runs (20 atoms, 350 k-points, spin-polarised): from 40 s (bands at 88 k-points) to 92 s (bands at 555 k-points) on 16 vCPUs (AMD EPYC), summing to 21 min.", "BoltzTraP2, band interpolation and Boltzmann transport, 4 runs (20 atoms, 17 bands): from 4 s (88 irreducible k-points) to 13 s (1,598 irreducible k-points) on 4 vCPUs (Intel Xeon), summing to 27 s.", "BoltzTraP2, band interpolation and Boltzmann transport (20 atoms, 17 bands, 4,440 irreducible k-points): 64 s on 32 vCPUs (AMD EPYC).", "Together these used 6.1 vCPU-hours."]}}